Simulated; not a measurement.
{"formula": "LaZn4Ga2", "space_group": "Cmmm", "property": "relaxed structure and formation energy", "method": {"name": "r²SCAN", "program": "dft", "known_error": "On alloys and other crystals with few anions or none in our tests, it missed measured formation enthalpies by 0.05 eV per atom and volumes by 1.5% on average. Its competing phases and elements may have used any of our builds. Put on one zero, their energies agreed within 0.13 meV per atom in nine of ten, but about one magnetic run in fifty ended in another state."}, "notes": ["A learned potential took the relaxation's first steps, and DFT finished it. No distortion of lower symmetry was looked for, except any that an order of spins or orbitals brings, so the crystal may be unstable against one.", "The hull is built from a list of measured and predicted phases of these elements, in the same method. Most of those were relaxed by a learned potential and then loosely by DFT, which in a few left the potential's cell as it was.", "The states at the Fermi level are averaged over about 0.1 eV.", "A label such as Zn1 counts that element's sites, in the structure's order.", "The formation energy is relative to double hcp La, hcp Zn and α-Ga.", "Our list of phases has no other structure of this formula, so none was compared."], "structure": {"cell": {"a": 4.245, "b": 14.074, "c": 4.213}, "sites": [["La", "2a", 0, 0, 0], ["Zn", "4i", 0, 0.3065, 0], ["Zn", "4j", 0, 0.187, 0.5], ["Ga", "4j", 0, 0.4103, 0.5]], "relaxed_in": "r²SCAN", "before_relaxation": {"source": "a calculated one from the Alexandria database", "space_group": "Cmmm", "cell": {"a": 4.227, "b": 14.62, "c": 4.197}, "sites": [["La", "2a", 0, 0, 0], ["Zn", "4i", 0, 0.3076, 0], ["Zn", "4j", 0, 0.1868, 0.5], ["Ga", "4j", 0, 0.413, 0.5]]}}, "values": {"formation_energy_eV_per_atom": -0.381, "energy_above_hull_meV_per_atom": 57, "cohesive_energy_eV_per_atom": 2.59, "band_gap_eV": 0.0, "states_at_fermi_level_per_eV_per_atom": 0.3, "unenhanced_sommerfeld_coefficient_mJ_per_K2_per_mol_of_atoms": 0.71, "density_g_per_cm3": 7.12, "volume_Å3_per_atom": 17.98, "magnetic_order": "none", "dimensions_of_bonding": 3, "is_polar": false, "nearest_neighbours_Å": {"Ga–Ga": 2.52, "Zn–Ga": 2.53, "La–Ga": 3.25}, "neighbours": {"La": "8 Ga at 3.25 Å and 8 Zn (4 at 3.37 and 4 at 3.45 Å)", "Zn1": "2 Ga at 2.56 Å, 8 Zn (2 at 2.65, 2 at 2.69 and 4 at 2.99 Å) and 2 La at 3.45 Å [distorted cuboctahedron]", "Zn2": "2 Ga at 2.53 Å, 8 Zn (2 at 2.69, 2 at 2.76 and 4 at 2.99 Å) and 2 La at 3.37 Å [1 more Ga at 3.14 Å]", "Ga": "1 Ga at 2.52 Å, 4 Zn (2 at 2.53 and 2 at 2.56 Å) and 4 La at 3.25 Å [1 more Zn at 3.14 Å]"}, "lowest_mixture_of_other_formulas": [{"formula": "LaZn13", "space_group": "Fm-3c", "share_of_atoms": 0.444, "formation_energy_eV_per_atom": -0.249, "structure_is_from": "the Materials Project"}, {"formula": "LaZnGa3", "space_group": "I4mm", "share_of_atoms": 0.318, "formation_energy_eV_per_atom": -0.589, "structure_is_from": "Alexandria"}, {"formula": "LaZn2Ga2", "space_group": "I4/mmm", "share_of_atoms": 0.238, "formation_energy_eV_per_atom": -0.59, "structure_is_from": "Alexandria"}], "energy_above_that_mixture_meV_per_atom": 57}, "notes_on_the_results": {"notes": ["No lower state came from starting with parallel or opposed spins."]}, "run_times": {"relaxation_and_ground_state": ["The learned potential PET-MAD, first guess at the structure, which DFT may not use (7 atoms): 11 s on 4 vCPUs (AMD EPYC).", "r²SCAN single point, 7 runs (7 atoms): from 9 s (288 k-points, light settings) to 18 s (672 k-points) on 4 vCPUs (AMD EPYC), summing to 96 s.", "r²SCAN single point, 4 runs (14 atoms, spin-polarised, light settings): from 6 s to 11 s (both of those: 144 k-points) on 16 vCPUs (AMD EPYC), summing to 32 s.", "r²SCAN relaxation (7 atoms, 288 k-points, 5 steps): 20 s on 4 vCPUs (AMD EPYC).", "r²SCAN relaxation (7 atoms, 672 k-points, 5 steps): 14 s on 16 vCPUs (AMD EPYC).", "r²SCAN single point with band energies (7 atoms, 324 k-points, bands at 289 k-points): 7 s on 16 vCPUs (AMD EPYC).", "Together these used 23 vCPU-minutes."]}}